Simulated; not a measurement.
{"formula": "CdAl4As4S", "space_group": "R3m", "property": "large polarons", "method": {"name": "r²SCAN, by Fröhlich's model and Feynman's solution of it, from the band masses, the Born charges and the vibrations at Γ", "program": "dft", "known_error": "In our tests on six simple semiconductors and halides, the electrons' coupling lay within 20% of the value that follows from measurements in five (listed by Devreese, arXiv:cond-mat/0004497) and was half of it in CuCl (whose measured phonon we took from memory), and holes, edges of d or f bands and compounds of Pb, Bi or Po weren't tested."}, "notes": ["Spin–orbit coupling is left out. Where an edge is made of the levels of As, other than s levels, it can change that carrier's mass severalfold, and the other values change with the mass.", "Masses are in electron masses, at the polar phonons' energy from each band edge, and α is the Fröhlich coupling. The model leaves out short-range forces, which can trap a carrier whatever its α.", "Here k is in the reciprocal vectors of the cell that is given.", "The remaining notes are on the crystal's structure and ground state.", "The gap in r²SCAN is typically 20 to 30% too narrow, by our tests."], "values": {"electron_frohlich_coupling": 0.367, "electron_polaron_binding_meV": 15, "electron_polaron_mass_m_e": 0.38, "hole_frohlich_coupling": 0.524, "hole_polaron_binding_meV": 22, "hole_polaron_mass_m_e": 0.89, "mean_longitudinal_polar_phonon_meV": 41}, "structure": {"cell": {"a": 4.029, "c": 49.658}, "sites": [["Cd", "3a", 0, 0, 0], ["Al", "3a", 0, 0, 0.1995], ["Al", "3a", 0, 0, 0.4012], ["Al", "3a", 0, 0, 0.5988], ["Al", "3a", 0, 0, 0.8002], ["As", "3a", 0, 0, 0.1498], ["As", "3a", 0, 0, 0.549], ["As", "3a", 0, 0, 0.7505], ["As", "3a", 0, 0, 0.948], ["S", "3a", 0, 0, 0.3555]], "relaxed_in": "r²SCAN", "starting_structure": "a calculated one, made by putting other elements into a structure from the Materials Project or the Crystallography Open Database and relaxing it with the learned potential PET-OMat"}, "ground_state": {"method": "r²SCAN", "program": "dft", "energy_above_hull_meV_per_atom": 0, "magnetic_order": "none"}, "notes_on_the_results": {"notes": ["ε∞ is 7.69 and ε₀ is 10.1, and 1/ε∞ − 1/ε₀, as a mean over directions, is 0.0315. The longitudinal polar modes that screen most lie between 28 and 57 meV.", "Electrons, at the zone-boundary point k = (0, 0.5, 1): the conductivity mass is 0.36, and α uses ⟨√m⟩² = 0.38. Summed over the polar modes, α is 0.37, and with a mean phonon of 41 meV the length √(ħ/2mω) is 15.7 Å. The polaron is bound by 15.0 meV, and its mass is 0.38. With the band's anisotropy, the coupling adds to the polaron's mass, to first order, as α = 0.41 would in a round band. By direction and band, the masses run from about 0.23 to 0.97 or more, so one mass stands for them only roughly. Another valley at Γ, 0.09 eV further from the gap, is left out.", "Holes, at Γ: the conductivity mass is 0.79, and α uses ⟨√m⟩² = 0.79, over 2 bands. Summed over the polar modes, α is 0.52, and with a mean phonon of 41 meV the length √(ħ/2mω) is 10.8 Å. The polaron is bound by 21.7 meV, and its mass is 0.89. With the band's anisotropy, the coupling adds to the polaron's mass, to first order, as α = 0.67 would in a round band. By direction and band, the masses run from about 0.13 to 5.5 or more, so one mass stands for them only roughly.", "Each band within 0.12 eV of an edge is calculated out to 0.4 Å⁻¹ from it, and interpolated smoothly between the calculated directions. The conductivity mass is from the carriers' mean squared speed in those bands, by Boltzmann's weights. Their kT is set to two fifths of the phonons' energy, so that a parabolic band's current would be carried at that energy.", "For the coupling and the range of masses, a band is taken as a parabola in each direction, which understates α and the polaron's mass where it flattens further out. Where it doesn't reach the phonons' energy, the parabola is fitted where it comes nearest to that, and is rough. In the coupling, a split-off band counts by its Boltzmann factor at 300 K, or is left out if it's over 0.04 eV away and flat in some direction. A polaron's mass is the conductivity mass times the factor that Feynman's whole solution gives for the ellipsoid that best fits its band."]}, "run_times": {"this_property": ["r²SCAN DFPT Γ-point phonons, permittivity and Born charges with their ground state (10 atoms, 100 k-points, 240-point k-mesh for the field's response in a reduced basis): 8.0 min on 16 vCPUs (AMD EPYC).", "r²SCAN single point with band energies (10 atoms, 49 k-points, bands at 98 k-points): 9 s on 16 vCPUs (AMD EPYC).", "r²SCAN single point with band energies, 4 runs (10 atoms, 49 k-points): from 8 s (bands at 3 k-points) to 2.3 min (bands at 169 k-points) on 4 vCPUs (Intel Xeon), summing to 2.9 min.", "Together these used 2.4 vCPU-hours."]}}